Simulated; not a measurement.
{"formula": "K2Rh2GeO6", "space_group": "C2/m", "property": "band gap", "method": {"name": "HSE06, without phonons or spin–orbit coupling, but for the values that name the coupling", "program": "dft", "known_error": "In our tests on 13 compounds of Ru, Rh or Os without moments, to which it gave under 2.3 eV, HSE06's gap was always wider than the measured one, by 0.35 eV on average."}, "notes": ["If this gap lies between the filled and the empty d levels of Rh, excitations within that shell can absorb light far below it.", "HSE06's band edges were sought on its k-mesh, at points where the ground state's bands lie at or near their edges, and where its own levels pointed to a narrower gap. So a place that symmetry doesn't fix is usually taken from those bands, and is only rough.", "Coordinates of k are in the reciprocal axes of the conventional cell."], "structure": {"cell": {"a": 5.259, "b": 9.13, "c": 6.337, "beta": 107.7}, "sites": [["K", "4g", 0, 0.1719, 0], ["Rh", "4h", 0, 0.3335, 0.5], ["Ge", "2c", 0, 0, 0.5], ["O", "4i", 0.2568, 0, 0.3352], ["O", "8j", 0.2189, 0.159, 0.6653]], "relaxed_in": "r²SCAN", "starting_structure": "a guess, made by putting other elements into another crystal's structure, and relaxing or resizing it with learned potentials"}, "values": {"band_gap_eV": 3.88, "gap_type": "indirect", "valence_top_at": "near k = (0.41, 0.04, 0.11)", "conduction_bottom_at": "near k = (0.25, 0.75, 0.19)", "least_direct_gap_eV": 3.92, "least_direct_gap_at": "near k = (0.25, 0.75, 0.19)", "band_gap_with_spin_orbit_eV": 3.87}, "ground_state": {"method": "r²SCAN", "program": "dft", "energy_above_hull_meV_per_atom": 0, "band_gap_eV": 2.3, "magnetic_order": "none"}, "notes_on_the_results": {"notes": ["The gap with spin–orbit coupling is HSE06's, less the 0.01 eV that the coupling takes from the gap in r²SCAN on this structure."]}, "run_times": {"this_property": ["HSE06 single point with band energies (11 atoms, 80 k-points, bands at 9 k-points): 40 s on 16 vCPUs (Intel Xeon).", "r²SCAN+SOC single point with band energies (11 atoms, 80 k-points, with a search for the band edges over many further k-points): 17 s on 16 vCPUs (Intel Xeon).", "Together these used 15 vCPU-minutes.", "Of these, the runs added for a study of the band edges with spin–orbit coupling (methods run: r²SCAN+SOC) used 4.5 vCPU-minutes.", "A calculation may also rest on runs that weren't added for it."]}}